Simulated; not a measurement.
{"fragment": "SiF", "formula": "SiF", "face": "W(110)", "about": "Part of a network of reactions for the thermal atomic layer deposition of W on itself. The slab was cut from the crystal at rev-vdW-DF2's lattice (a = 3.172 Å), and is 6.7 Å thick, with its lowest 50% of atoms held. In rev-vdW-DF2's tests of this slab with Cl, CO and an adatom, a finer k-mesh than the energies' moved an energy of adsorption by up to 0.04 eV (2.1%), a wider cell (where the site was the same) by 0.010 eV (0.5%), and more held layers by 0.02 eV (0.8%), where the percentages are of those energies' mean size.", "method": "Plane-wave PAW DFT. rev-vdW-DF2 made the structures and vibrations, from starts that learned potentials proposed, and r²SCAN+rVV10, optB88-vdW and RPBE are single points on those structures. optB88-vdW is close kin to rev-vdW-DF2, so their agreement shows little, and RPBE has no dispersion, so it binds large fragments too weakly. A star marks what is adsorbed. Each fragment is alone in its cell on a clean face, where a film that grows is crowded and rough. Energies are electronic, with no zero-point energy unless they say so. The slab is W64, with its lowest 32 atoms held, in a cell of 1.14 nm² by 25 Å, with a dipole correction. Its k-mesh is 3×3 for structures and 3×3 for energies, which are extrapolated from a Gaussian smearing of 0.2 eV. Each energy had a search for lower electronic states. rev-vdW-DF2's also tested for a magnet, and the other methods have spin only where it found one. Free molecules and solids were relaxed in rev-vdW-DF2 too, in cells and meshes of their own, and each method has one cutoff for them and the slab. Atoms count as bonded within 1.22 times the sum of their covalent radii plus 0.1 Å, and hollows of different stacking aren't told apart. Wavenumbers are with the slab held still, so by the reduced mass the stretch of a bond to one of its atoms is too low, by up to about half where that atom is much the lighter.", "search": "The learned potential PET-MAD relaxed 40 starts, which were made by docking it at random sites. It then tried 16 changes to the lowest. Another learned potential relaxed 48 more starts. DFT relaxed 2 of the proposed structures.", "known_errors": ["Against 9 binding energies of H, O and small molecules on Ru, Rh and Ir, derived from measurements, the mean absolute error was 0.33 eV (29% of the mean size) in rev-vdW-DF2, 0.49 (43%) in r²SCAN+rVV10, 0.33 (29%) in optB88-vdW and 0.29 (25%) in RPBE. In rev-vdW-DF2, all of them were too strong. RPBE's error is mostly that of NH₃ and two alkanes, which it binds too weakly or not at all. In rev-vdW-DF2, 7 differences between them of over 0.2 eV (0.61 on average) were 25% off, and 100% had the right sign. So rev-vdW-DF2 missed our pass mark (0.2 eV and 25%, with differences under 50% off and 85% right in sign). Trends between faces are barely tested. No measured case had a halogen, a precursor or a large ligand, or was on Mo or a compound.", "A random 75 early fragments were searched again, about three times as hard and from another seed. In rev-vdW-DF2 that found a state over 0.1 eV lower (3% of a mean formation energy) in 6 of them, by at most 0.8 eV. The larger ones among them had had about 50 to 65 starts on PET-MAD, where later ones have 112."], "first_starts_that_became_something_else_on_PET-MAD": {"F* + Si*": 4}, "formation_energy_eV": {"reaction": "HF(g) + SiH4(g) → SiF* + 2.5 H2(g)", "rev-vdW-DF2": -2.79, "r²SCAN+rVV10": -3.06, "optB88-vdW": -2.72, "RPBE": -2.41, "range": "0.65 eV, 24% of their mean size (0.34 eV without RPBE)", "signs": "agree"}, "in_rev-vdW-DF2": {"bonded": "Si to 4 W", "bonds_to_the_slab_Å": {"Si2–W(s)": [2.46, 2.46, 2.79, 2.79]}, "own_bonds_Å": {"F1–Si2": 1.61}, "bader_charge_e": -0.32, "bader_charges_e": {"F1": -0.86, "Si2": 0.54}, "work_function_eV": {"clean": 5.02, "with_it": 5.31}, "d_band_centre_of_the_bonded_atoms_when_clean_eV": 0.0, "largest_move_of_a_slab_atom_Å": 0.09, "wavenumbers_cm-1": "84 110 176 270 273 854", "structure_Å": "F1 0.00 0.00 3.41; Si2 0.00 0.00 1.79; W(s) -0.96 -1.37 0.00; W(s) -1.80 1.27 0.08; W(s) 1.80 -1.28 0.08; W(s) 0.97 1.37 0.00"}, "run_times": ["a search for a fragment's poses with the learned potential PET-MAD (66 atoms): 142 s on 16 vCPUs (Intel Xeon).", "relaxations with a learned potential, and not DFT (66 atoms): 9 s on one shared H100.", "rev-vdW-DF2 relaxation of a slab, 3 runs (64 to 66 atoms): 78 to 965 s each on 16 vCPUs (AMD EPYC, Intel Xeon).", "rev-vdW-DF2 single point on a slab, with a search for lower electronic states, 3 runs (64 to 66 atoms): 122 to 377 s each on 16 vCPUs (AMD EPYC, Intel Xeon).", "r²SCAN+rVV10 single point on a slab, with a search for lower electronic states, 2 runs (64 to 66 atoms): 151 to 215 s each on 16 vCPUs (AMD EPYC, Intel Xeon).", "optB88-vdW single point on a slab, with a search for lower electronic states, 2 runs (64 to 66 atoms): 45 s each on 16 vCPUs (AMD EPYC).", "RPBE single point on a slab, with a search for lower electronic states, 2 runs (64 to 66 atoms): 29 to 43 s each on 16 vCPUs (AMD EPYC).", "rev-vdW-DF2 force constants of an adsorbate by finite differences in the DFT code (66 atoms): 443 s on 16 vCPUs (Intel Xeon)."]}